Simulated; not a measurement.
{"formula": "GdBi3O4Cl4", "space_group": "Pmm2", "property": "band gap and magnetic moments under pressure", "method": {"name": "r²SCAN+rVV10, from cells of slightly less and more volume with the shape and atoms relaxed, at 0 K", "program": "dft", "known_error": "In our tests of r²SCAN on nine mostly stiff crystals without moments, the gap's dE/d ln V was on average 1.0 eV from the measured one and its dE/dP 7 meV per GPa, though a soft crystal's error per GPa can be many times that, and those tests say nothing of a magnet's slopes."}, "notes": ["The slopes leave out spin–orbit coupling, which can change them.", "The remaining notes are on the crystal's structure and ground state.", "Without spin–orbit coupling, a wide gap in r²SCAN+rVV10 of an oxide of Bi is typically within about 10% of the measured edge of absorption.", "With spin–orbit coupling a gap in r²SCAN+rVV10 is usually too narrow, so it needn't be nearer the real one than the gap without.", "r²SCAN+rVV10 can choose the wrong magnetic order, or give one to a crystal that really has none."], "caution": "The crystal's structure or ground state is in some doubt; see the notes after the results.", "structure": {"cell": {"a": 3.874, "b": 7.789, "c": 7.279}, "sites": [["Gd", "1a", 0, 0, 0], ["Bi", "1b", 0, 0.5, 0.0117], ["Bi", "2h", 0.5, 0.2466, 0.3459], ["O", "1c", 0.5, 0, 0.1792], ["O", "1d", 0.5, 0.5, 0.175], ["O", "2g", 0, 0.2533, 0.1755], ["Cl", "1a", 0, 0, 0.5387], ["Cl", "1b", 0, 0.5, 0.5359], ["Cl", "2h", 0.5, 0.2296, 0.8302]], "relaxed_in": "r²SCAN+rVV10", "starting_structure": "a calculated one, made by putting other elements into a structure from the Materials Project or the Crystallography Open Database and relaxing it with the learned potential PET-OMat"}, "values": {"gap_slope_with_pressure_meV_per_GPa": 42.1, "gap_slope_with_log_volume_eV": -2.09, "least_direct_gap_slope_with_log_volume_eV": -2.26, "log_moment_slope_with_log_volume": 0.0, "hydrostatic_bulk_modulus_GPa": 49.7}, "ground_state": {"method": "r²SCAN+rVV10", "program": "dft", "energy_above_hull_meV_per_atom": 0, "band_gap_eV": 3.2, "band_gap_with_spin_orbit_eV": 2.76, "magnetic_order": "antiferromagnetic"}, "notes_on_the_results": {"notes": ["With 2% less and more volume (steps of 0.02 in ln V), and the shape and atoms relaxed, in the same magnetic order, the pressure changes by +1.14 and −0.84 GPa, which is a bulk modulus of 49.7 GPa. Each 1% of volume changes a by 0.05%, b by 0.10% and c by 0.85%.", "The r²SCAN+rVV10 gap changes by +42 meV when squeezed and by −41 meV when stretched, so dE/d ln V is −2.09 eV and dE/dP is 42.1 meV per GPa.", "The least direct gap changes by +49 meV when squeezed and by −41 meV when stretched, so its dE/d ln V is −2.26 eV and its dE/dP is 45.4 meV per GPa.", "The integral of the spin density's size, which is 0.59 μB per atom, changes by +0.01% when squeezed and by 0.00% when stretched, so d ln m/d ln V is 0.00.", "The remaining notes are on the crystal's structure and ground state.", "The crystal's strongest bonds, judged by their lengths, formed layers before its relaxation, and now form a three-dimensional network."]}, "run_times": {"this_property": ["r²SCAN+rVV10 relaxation in a fixed cell, 8 runs (24 atoms, 96 k-points, spin-polarised): from 61 s (1 step) to 1.9 min (5 steps) on 16 vCPUs (Intel Xeon), summing to 11 min.", "r²SCAN+rVV10 single point with band energies, 3 runs (24 atoms, 96 k-points, spin-polarised): from 47 s (bands at 46 k-points) to 58 s (bands at 30 k-points) on 16 vCPUs (Intel Xeon), summing to 2.6 min.", "Together these used 3.8 vCPU-hours."]}}